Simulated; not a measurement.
{"formula": "Ca2Ag5Zn4", "space_group": "Immm", "property": "relaxed structure and formation energy", "method": {"name": "r²SCAN", "program": "dft", "known_error": "On alloys and other crystals with few anions or none in our tests, it missed measured formation enthalpies by 0.05 eV per atom and volumes by 1.5% on average. Its competing phases and elements may have used any of our builds. Put on one zero, their energies agreed within 0.13 meV per atom in nine of ten, but about one magnetic run in fifty ended in another state."}, "notes": ["The hull is built from a list of measured and predicted phases of these elements, in the same method. Most of those were relaxed by a learned potential and then loosely by DFT, which in a few left the potential's cell as it was.", "In our tests the cohesive energies of 22 transition metals missed by 0.4 eV per atom on average, and a compound carries its elements' errors in proportion.", "The states at the Fermi level are averaged over about 0.1 eV.", "A label such as Ag1 counts that element's sites, in the structure's order.", "The formation energy is relative to fcc Ca, fcc Ag and hcp Zn.", "Our list of phases has no other structure of this formula, so none was compared."], "structure": {"cell": {"a": 5.603, "b": 8.981, "c": 8.675}, "sites": [["Ca", "4i", 0, 0, 0.234], ["Ag", "2b", 0, 0.5, 0.5], ["Ag", "8n", 0.2486, 0.2793, 0], ["Zn", "8l", 0, 0.3411, 0.2516]], "relaxed_in": "r²SCAN", "before_relaxation": {"source": "a calculated one from the Alexandria database", "space_group": "Immm", "cell": {"a": 5.664, "b": 8.832, "c": 8.888}, "sites": [["Ca", "4i", 0, 0, 0.2206], ["Ag", "2b", 0, 0.5, 0.5], ["Ag", "8n", 0.2502, 0.2945, 0], ["Zn", "8l", 0, 0.3407, 0.2529]]}}, "values": {"formation_energy_eV_per_atom": -0.157, "energy_above_hull_meV_per_atom": 76, "cohesive_energy_eV_per_atom": 2.37, "band_gap_eV": 0.0, "states_at_fermi_level_per_eV_per_atom": 0.32, "unenhanced_sommerfeld_coefficient_mJ_per_K2_per_mol_of_atoms": 0.76, "density_g_per_cm3": 6.7, "volume_Å3_per_atom": 19.84, "magnetic_order": "none", "dimensions_of_bonding": 3, "is_polar": false, "nearest_neighbours_Å": {"Ag–Zn": 2.58, "Ca–Zn": 3.07}, "neighbours": {"Ca": "6 Zn (2 at 3.07 and 4 at 3.15 Å) and 10 Ag (4 at 3.35, 2 at 3.46 and 4 at 3.51 Å)", "Ag1": "4 Zn at 2.58 Å, 4 Ag at 2.88 Å and 4 Ca at 3.46 Å [icosahedron]", "Ag2": "4 Zn (2 at 2.65 and 2 at 2.79 Å), 3 Ag (1 at 2.79, 1 at 2.82 and 1 at 2.88 Å) and 4 Ca (2 at 3.35 and 2 at 3.51 Å)", "Zn": "5 Ag (1 at 2.58, 2 at 2.65 and 2 at 2.79 Å), 3 Zn (1 at 2.85 and 2 at 3.24 Å) and 3 Ca (1 at 3.07 and 2 at 3.15 Å)"}, "lowest_mixture_of_other_formulas": [{"formula": "CaAg2Zn3", "space_group": "P6/mmm", "share_of_atoms": 0.727, "formation_energy_eV_per_atom": -0.238, "structure_is_from": "Alexandria"}, {"formula": "Ca2Ag7", "space_group": "Cmcm", "share_of_atoms": 0.273, "formation_energy_eV_per_atom": -0.218, "structure_is_from": "the Materials Project"}], "energy_above_that_mixture_meV_per_atom": 76}, "notes_on_the_results": {"notes": ["DFT reaches this structure both by itself and after a learned potential has taken the relaxation's first steps. No distortion of lower symmetry was looked for, except any that an order of spins or orbitals brings, so the crystal may be unstable against one.", "No lower state came from starting with parallel spins."]}, "run_times": {"relaxation_and_ground_state": ["The learned potential PET-MAD, first guess at the structure, which DFT may not use (11 atoms): 16 s on 4 vCPUs (AMD EPYC).", "r²SCAN single point, 6 runs (11 atoms): from 11 s (45 k-points, spin-polarised) to 36 s (384 k-points) on 4 vCPUs (Intel Xeon), summing to 2.3 min.", "r²SCAN relaxation, 2 runs (11 atoms, 5 steps): 14 s (180 k-points) and 22 s (384 k-points) on 16 vCPUs (Intel Xeon).", "r²SCAN relaxation (11 atoms, 75 k-points, 6 steps): 20 s on 4 vCPUs (Intel Xeon).", "r²SCAN single point with band energies (11 atoms, 256 k-points, bands at 195 k-points): 12 s on 16 vCPUs (AMD EPYC).", "Together these used 24 vCPU-minutes."]}}